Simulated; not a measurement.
{"material": "amorphous Si₆₅Al₃₀Y₅ oxynitride with 55% N", "family": "silicate glasses and oxynitrides", "design": {"base": "Si", "second": "Y", "second_percent": 5, "third": "Al", "third_percent": 30, "fourth": null, "fourth_percent": 0, "nitrogen": 55}, "nominal_atomic_percent": {"Al": 12.34, "N": 32.38, "O": 26.49, "Si": 26.73, "Y": 2.06}, "method": "One cell of this glass, which learned potentials quenched from the melt and DFT then relaxed. One cell's values scatter about the glass's. Springs kept the hot anions from pairing. So fast a quench leaves more disorder than a real glass has, and the composition may really crystallise or unmix. VASP then calculated the cells in r²SCAN+rVV10 at one k-point, without spin. A learned potential proposes how the ions follow a strain or a field, and directions in which it slides are pinned. That can leave one cell's modulus a fifth too high. The moduli are Voigt's averages, an upper bound. Neighbours are counted within 1.32 times the cation's usual distance to its three nearest anions, and their means are over the cations. The mean bond length averages each kind of bond's median. The formation energy is from the elements' crystals and molecules, with no correction. The electrons' responses are plain r²SCAN's. The spectrum is of independent electrons on a finer mesh, with the empty bands raised by HSE06's shift. Tauc's line is fitted where α is 30,000 to 200,000 per cm, and no gap is given where it ends well below the cells' lowest transitions. The index is at 633 nm, from ε∞ in a finite field, with that spectrum's dispersion.", "check_against_measurements": {"summary": "Against measurements on dense films and bulk glasses of oxides and oxynitrides, this method's mean error, and its root-mean-square error in a change, were: density 1% low and 5% (45 cases); Young's modulus 18% low and 21% (29 cases); index 1% high and 3% (34 cases); dielectric constant κ 3% low and 37% (76 cases); Tauc gap 13% low and 23% (31 cases, and 1 with no value). Over amorphous materials of all sorts, they were 1% high and 2% for 50 bond lengths, and 1% high and 13% for 53 coordination numbers. No formation energy or thermal conductivity was compared.", "properties": {"density": {"bar": "met", "least_change_taken_as_resolved": "12%"}, "Young's modulus": {"bar": "missed, with an error in a change of 21% (23% among films), against a bar of 11% and 64% for predicting no change", "least_change_taken_as_resolved": "26%"}, "refractive index": {"bar": "missed, with an error in a change of 4.1% among films, against a bar of 3.5% and 19% for predicting no change", "least_change_taken_as_resolved": "7%"}, "dielectric constant κ": {"bar": "missed, with an error in a change of 37% (45% among films), against a bar of 15% and 90% for predicting no change", "least_change_taken_as_resolved": "57%"}, "Tauc gap": {"bar": "missed, with an error in a change of 23%, against a bar of 9% and 39% for predicting no change", "least_change_taken_as_resolved": "26%"}, "mean bond length": {"bar": "missed, with an error in a change of 2.7% among films, against a bar of 2% and 22% for predicting no change", "least_change_taken_as_resolved": "4%"}, "mean coordination number": {"bar": "missed, with an error in a change of 13% (15% among films), against a bar of 10% and 69% for predicting no change", "least_change_taken_as_resolved": "17%"}}}, "atoms_in_the_cell": {"Al": 12, "N": 32, "O": 25, "Si": 26, "Y": 2}, "density_g_per_cm3": 2.978, "youngs_modulus_gpa": 153.215, "mean_coordination": 4.125, "mean_bond_length_angstrom": 1.803, "formation_energy_ev_per_atom": -1.918, "static_dielectric_constant": 7.911, "refractive_index": 1.845, "tauc_gap_ev": 4.684, "bulk_modulus_gpa": 112.438, "shear_modulus_gpa": 60.184, "electronic_dielectric_constant": 3.322, "hse06_gap_between_levels_at_gamma_ev": 4.26, "failures": [], "structure_from_the_learned_potential": {"cubic_cell_side_angstrom": 10.524, "positions_angstrom": {"Al": [[1.202, 4.024, 5.251], [8.224, 3.692, 8.433], [8.687, 8.562, 6.123], [8.108, 9.019, 9.148], [5.21, 9.379, 9.963], [9.435, 5.225, 5.834], [4.005, 9.467, 2.177], [6.892, 1.13, 2.752], [9.6, 4.39, 1.003], [10.047, 10.415, 10.096], [3.549, 3.872, 6.863], [2.746, 3.2, 9.756]], "N": [[5.396, 0.574, 9.364], [6.157, 6.32, 6.552], [7.362, 7.475, 2.65], [6.163, 1.072, 4.614], [10.254, 9.243, 3.969], [6.969, 5.014, 4.15], [1.343, 0.361, 5.338], [4.393, 8.349, 0.818], [3.693, 1.003, 4.909], [0.058, 1.143, 8.734], [3.177, 0.281, 7.565], [9.949, 3.834, 4.791], [8.142, 0.373, 9.139], [3.607, 3.338, 0.804], [10.377, 0.333, 1.35], [10.214, 3.094, 2.072], [3.928, 2.888, 8.422], [8.205, 5.152, 1.921], [9.797, 8.647, 9.689], [1.892, 7.37, 4.742], [8.625, 5.273, 7.488], [4.657, 9.05, 6.103], [2.419, 9.557, 3.105], [5.012, 3.668, 5.659], [9.195, 10.356, 6.451], [4.707, 6.499, 4.569], [7.862, 10.113, 2.736], [2.131, 2.855, 6.287], [9.695, 1.177, 3.881], [4.148, 8.371, 8.795], [2.099, 1.782, 2.712], [5.292, 9.328, 3.473]], "O": [[0.237, 5.648, 0.52], [6.837, 1.427, 0.982], [6.936, 2.894, 9.292], [0.665, 5.611, 6.357], [7.672, 2.78, 3.041], [4.193, 0.632, 1.578], [7.07, 8.473, 5.103], [10.208, 7.815, 6.693], [5.577, 4.866, 1.792], [1.305, 2.241, 0.142], [2.011, 7.179, 10.269], [7.808, 8.007, 7.647], [7.064, 6.058, 9.323], [4.318, 5.896, 10.311], [4.753, 2.733, 3.074], [6.79, 8.712, 10.203], [2.406, 4.786, 4.216], [2.78, 5.717, 1.765], [9.026, 6.558, 4.692], [8.768, 2.462, 7.323], [2.071, 8.091, 7.275], [9.492, 3.583, 9.846], [1.349, 3.858, 8.896], [0.88, 7.508, 2.229], [3.205, 5.594, 6.528]], "Si": [[4.974, 2.29, 4.661], [8.063, 6.201, 3.419], [4.06, 4.907, 1.115], [0.71, 1.814, 1.668], [3.088, 6.064, 4.92], [9.52, 10.355, 2.764], [2.433, 1.237, 6.277], [0.305, 2.689, 9.35], [9.116, 0.957, 7.775], [3.471, 9.015, 7.401], [3.644, 7.451, 10.122], [6.929, 4.243, 2.64], [5.026, 10.3, 4.852], [7.348, 6.359, 7.779], [1.11, 7.237, 6.209], [6.869, 1.392, 9.893], [5.712, 5.19, 5.276], [4.252, 1.283, 8.438], [3.663, 2.105, 1.979], [1.469, 6.476, 1.176], [6.936, 8.882, 3.375], [1.236, 8.419, 3.542], [5.554, 7.65, 5.601], [10.209, 0.112, 5.121], [2.283, 0.521, 3.877], [9.443, 2.821, 3.576]], "Y": [[6.524, 6.803, 0.714], [0.017, 6.853, 8.923]]}}, "structure_relaxed_by_dft": {"cubic_cell_side_angstrom": 10.506, "positions_angstrom": {"Al": [[1.201, 4.018, 5.252], [8.204, 3.701, 8.415], [8.661, 8.561, 6.126], [8.088, 9.008, 9.145], [5.193, 9.361, 9.969], [9.418, 5.221, 5.813], [4.005, 9.438, 2.184], [6.885, 1.139, 2.744], [9.572, 4.376, 0.993], [10.03, 10.402, 10.068], [3.541, 3.869, 6.857], [2.737, 3.209, 9.742]], "N": [[5.384, 0.573, 9.364], [6.141, 6.32, 6.543], [7.349, 7.466, 2.648], [6.157, 1.061, 4.583], [10.242, 9.229, 3.952], [6.96, 5.002, 4.146], [1.339, 0.354, 5.334], [4.379, 8.31, 0.831], [3.69, 1.002, 4.917], [0.065, 1.142, 8.705], [3.169, 0.284, 7.565], [9.94, 3.825, 4.786], [8.129, 0.38, 9.131], [3.627, 3.314, 0.796], [10.373, 0.331, 1.335], [10.195, 3.083, 2.064], [3.933, 2.895, 8.415], [8.181, 5.142, 1.914], [9.782, 8.633, 9.67], [1.888, 7.355, 4.732], [8.608, 5.272, 7.464], [4.649, 9.04, 6.101], [2.417, 9.541, 3.103], [5.003, 3.661, 5.659], [9.17, 10.344, 6.436], [4.699, 6.486, 4.55], [7.847, 10.101, 2.713], [2.122, 2.852, 6.289], [9.685, 1.171, 3.867], [4.139, 8.359, 8.79], [2.109, 1.78, 2.706], [5.282, 9.284, 3.49]], "O": [[0.223, 5.63, 0.516], [6.825, 1.463, 0.988], [6.911, 2.9, 9.265], [0.661, 5.597, 6.349], [7.669, 2.775, 3.049], [4.206, 0.617, 1.589], [7.071, 8.466, 5.104], [10.181, 7.801, 6.663], [5.563, 4.854, 1.803], [1.317, 2.247, 0.132], [1.998, 7.151, 10.237], [7.79, 8.001, 7.647], [7.072, 6.04, 9.317], [4.303, 5.866, 10.281], [4.766, 2.73, 3.077], [6.778, 8.701, 10.206], [2.402, 4.764, 4.201], [2.773, 5.694, 1.753], [9.026, 6.544, 4.665], [8.744, 2.466, 7.303], [2.062, 8.084, 7.269], [9.469, 3.569, 9.824], [1.344, 3.879, 8.88], [0.886, 7.497, 2.212], [3.194, 5.592, 6.517]], "Si": [[4.976, 2.285, 4.667], [8.049, 6.189, 3.408], [4.056, 4.883, 1.11], [0.719, 1.811, 1.659], [3.082, 6.051, 4.899], [9.507, 10.334, 2.743], [2.42, 1.235, 6.278], [0.307, 2.688, 9.319], [9.101, 0.963, 7.756], [3.464, 9.009, 7.4], [3.633, 7.428, 10.102], [6.914, 4.229, 2.642], [5.023, 10.277, 4.854], [7.333, 6.353, 7.767], [1.111, 7.224, 6.2], [6.853, 1.402, 9.879], [5.702, 5.18, 5.271], [4.236, 1.287, 8.447], [3.673, 2.095, 1.978], [1.46, 6.453, 1.163], [6.931, 8.872, 3.37], [1.235, 8.403, 3.532], [5.537, 7.643, 5.578], [10.193, 0.106, 5.107], [2.281, 0.52, 3.873], [9.435, 2.816, 3.572]], "Y": [[6.507, 6.788, 0.723], [10.503, 6.839, 8.893]]}}, "run_times": ["melt and quench on the learned potential PET-MAD-S 1.6, 6 runs (97 to 102 atoms): 6,736 to 10,661 s each on 4 vCPUs (AMD EPYC).", "r²SCAN+rVV10 relaxation in VASP, 6 runs (97 to 102 atoms): 197 to 523 s each on 16 vCPUs (AMD EPYC, Intel Xeon).", "r²SCAN response to a field in VASP, 4 runs (97 to 102 atoms): 548 to 1,116 s each on 16 vCPUs (AMD EPYC, Intel Xeon).", "r²SCAN+rVV10 force constants in VASP, 4 runs (97 to 102 atoms): 427 to 560 s each on 16 vCPUs (AMD EPYC, Intel Xeon).", "r²SCAN+rVV10 elastic constants in VASP, 6 runs (97 to 102 atoms): 579 to 969 s each on 16 vCPUs (AMD EPYC).", "HSE06 levels in VASP, 4 runs (97 to 102 atoms): 97 to 177 s each on 16 vCPUs (AMD EPYC).", "r²SCAN optical spectrum in VASP, 4 runs (97 to 102 atoms): 343 to 594 s each on 16 vCPUs (AMD EPYC, Intel Xeon)."]}